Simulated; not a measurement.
{"formula": "BaV2O6", "space_group": "C2/m", "property": "refractive index and optical absorption", "method": {"name": "r²SCAN by independent particles, moved to HSE06's gap, without excitons, local fields, phonons or spin–orbit coupling", "program": "dft", "known_error": "In our tests on 54 crystals with direct gaps over 1.2 eV, it missed the refractive index measured below the gap by 3% on average, while Abbe numbers were about a quarter too high, and absorption near the edge was often only half the measured."}, "notes": ["The onsets share the error of HSE06's gap. In our tests on 35 oxides of early transition metals to which it gave over 4 eV, HSE06's gap was always wider than the measured one, mostly an edge of absorption, by 1.0 eV on average.", "Coordinates of k are in the reciprocal axes of the conventional cell.", "The remaining notes are on the crystal's structure and ground state.", "In our tests on thirteen oxides of pentavalent V, the gap in r²SCAN was from 13% narrower than the measured one to 30% wider, and more often wider."], "structure": {"cell": {"a": 11.027, "b": 3.754, "c": 7.477, "beta": 102.52}, "sites": [["Ba", "2a", 0, 0, 0], ["V", "4i", 0.2341, 0, 0.6564], ["O", "4i", 0.0984, 0, 0.7062], ["O", "4i", 0.2485, 0, 0.4015], ["O", "4i", 0.3436, 0, 0.8507]], "relaxed_in": "r²SCAN", "starting_structure": "a guess, made by putting other elements into another crystal's structure, and relaxing or resizing it with learned potentials"}, "values": {"refractive_index_at_long_wavelengths": 1.93, "electronic_permittivity": 3.74, "refractive_index_at_589_nm": 1.99, "refractive_index_at_589_nm_by_polarisation": {"along b": 1.92, "at 10° from c": 1.97, "at 23° from a": 2.07}, "birefringence_at_long_wavelengths": 0.145, "birefringence_at_589_nm": 0.147, "abbe_number": 23, "onset_of_direct_absorption_at_1_per_μm_eV": 4.55, "onset_above_band_gap_eV": 0.02, "onset_of_direct_absorption_at_10_per_μm_eV": 4.57, "direct_absorption_at_589_nm_per_μm": 0, "efficiency_of_an_ideal_solar_cell_0.5_μm_thick_by_direct_absorption_percent": 0.0}, "ground_state": {"method": "r²SCAN", "program": "dft", "energy_above_hull_meV_per_atom": 72, "magnetic_order": "none"}, "notes_on_the_results": {"notes": ["Every transition is moved up by 1.28 eV, which makes the least direct gap 4.55 eV, as in HSE06. That is also its band gap, to within 0.02 eV.", "The transition across r²SCAN's least direct gap, at the zone-boundary point k = (0.5, 0.5, −0.5), is weak: its Kane energy 2|p|²/m is 0.16 eV, as a mean over polarisations. The first transition at that point whose mean Kane energy is 1 eV or more lies 2.25 eV higher. But absorption is strong just above that gap, so the transition across the least direct gap doesn't describe the edge.", "The polarisations' onsets lie close together: their spread, from where one reaches 1 per μm to where all do, is 0.06 eV.", "Up to 12 eV, the mean ε₂, smoothed, has peaks of 3.7 at 5.3 eV, 5.9 at 7.2 eV, 4.4 at 9.3 eV and 3.8 at 9.8 eV.", "The remaining notes are on the crystal's structure and ground state.", "The crystal lies 72 meV per atom above another structure of this formula, one from the Materials Project in space group C222."]}, "run_times": {"this_property": ["HSE06 single point with band energies (9 atoms, 36 k-points, bands at 5 k-points): 12 s on 16 vCPUs (AMD EPYC).", "r²SCAN single point with independent-particle optics, 2 runs (9 atoms, 120 k-points): 13 s (1 k-point for the optics, 31 empty bands) and 2.9 min (47 empty bands) on 4 vCPUs (AMD EPYC).", "Together these used 16 vCPU-minutes."]}}